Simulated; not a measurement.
{"formula": "Eu2O3", "space_group": "C2/m", "property": "magnetic ground state among collinear orders", "method": {"name": "r²SCAN", "program": "dft", "known_error": "On compounds whose moments are Eu's in our tests, it told rightly whether a magnet has a net moment or is an antiferromagnet in 40 of 65, gave a net moment to 25 of the 51 antiferromagnets, and gave moments to all 6 that have no magnetic order. Its competing phases and elements may have used any of our builds. Put on one zero, their energies agreed within 0.13 meV per atom in nine of ten, but about one magnetic run in fifty ended in another state."}, "notes": ["The moments are spins alone, and a site's is that within a sphere whose radius is about 0.4 of its atom's shortest bond.", "A label such as Eu1 counts that element's sites, in the structure's order.", "A real form can lie above another if it is made at high pressure or temperature. DFT can also misrank two forms, as r²SCAN puts rutile above anatase, and hcp Co above bcc.", "r²SCAN puts Eu's filled 4f levels too high, which narrows the gap of a compound of divalent Eu or closes it, and its volume can be 5% too small. It also binds trivalent Eu too weakly, by about 0.6 eV for each Eu atom beyond its usual error, in our test against measurement.", "Beside the open 4f shell of trivalent Ce, Eu or Yb, the gap in r²SCAN usually opens at the 4f levels, and was 4 to 8 times too narrow in our tests on five oxides."], "caution": "Some of these results are doubtful; see the notes after them.", "structure": {"cell": {"a": 13.88, "b": 3.648, "c": 8.786, "beta": 99.49}, "sites": [["Eu", "4i", 0.1371, 0, 0.4911], ["Eu", "4i", 0.186, 0, 0.1356], ["Eu", "4i", 0.4656, 0, 0.1902], ["O", "2a", 0, 0, 0], ["O", "4i", 0.0256, 0, 0.6571], ["O", "4i", 0.2983, 0, 0.3696], ["O", "4i", 0.3251, 0, 0.0252], ["O", "4i", 0.3704, 0, 0.7107]], "relaxed_in": "r²SCAN", "starting_structure": "a calculated one from the Materials Project"}, "values": {"magnetic_order": "ferromagnetic", "kind_of_order_is_decided_in_this_method": true, "net_moment_μB_per_formula_unit": 12.0, "magnetisation_T": 1.91, "site_moments_μB": {"Eu1": 5.97, "Eu2": 5.96, "Eu3": 5.93, "O1": -0.11, "O2": -0.1, "O3": -0.11, "O4": -0.11, "O5": -0.15}, "list_of_orders": [{"order": "parallel spins", "energy_meV_per_magnetic_atom": 0}, {"order": "spins opposed in none of the Eu1–Eu2 pairs at 3.30 Å, none of the Eu1–Eu1 pairs at 3.61 Å, none of the Eu3–Eu3 pairs at 3.62 Å, all of the Eu2–Eu2 pairs at 3.68 Å, none of the Eu1–Eu2 pairs at 4.92 Å, none of the Eu3–Eu3 pairs at 5.14 Å and none of the Eu2–Eu2 pairs at 5.32 Å", "energy_meV_per_magnetic_atom": 4.5}, {"order": "spins opposed in none of the Eu1–Eu2 pairs at 3.30 Å, all of the Eu1–Eu1 pairs at 3.61 Å, none of the Eu3–Eu3 pairs at 3.62 Å, all of the Eu2–Eu2 pairs at 3.68 Å, none of the Eu1–Eu2 pairs at 4.92 Å, none of the Eu3–Eu3 pairs at 5.14 Å and none of the Eu2–Eu2 pairs at 5.32 Å", "energy_meV_per_magnetic_atom": 6.1}, {"order": "spins opposed in all of the Eu1–Eu2 pairs at 3.30 Å, none of the Eu1–Eu1 pairs at 3.61 Å, all of the Eu3–Eu3 pairs at 3.62 Å, all of the Eu2–Eu2 pairs at 3.68 Å, all of the Eu1–Eu2 pairs at 4.92 Å, all of the Eu3–Eu3 pairs at 5.14 Å and all of the Eu2–Eu2 pairs at 5.32 Å", "energy_meV_per_magnetic_atom": 10.5}]}, "ground_state": {"method": "r²SCAN", "program": "dft", "energy_above_hull_meV_per_atom": 28}, "notes_on_the_results": {"notes": ["By their coarse meshes of k-points, the list's energies can be several meV off.", "The crystal lies 28 meV per atom above another structure of this formula, a measured one (COD 2300536) in space group Ia-3.", "Its Eu has a moment of about 6 μB, which marks it as trivalent, or nearly so. The real trivalent ion has no moment in its ground state, since its orbital moment, which is left out here, cancels its spin. r²SCAN also puts its one empty majority-spin 4f level at or just above the Fermi level, which closes any real gap or makes it far too narrow.", "The pairs that O bridges at over 140° are Eu–O–Eu at 4.92 to 5.32 Å (159 to 180°).", "This is the lowest state found from 35 collinear starts. The list's distances and energies, per Eu, are from rougher runs with fewer k-points, on the structure relaxed from parallel spins. With the full k-points, and relaxed only where that promised a gain, the best other state lies 4.6 meV per Eu higher. The list leaves out further states, from +6.2 up."]}}